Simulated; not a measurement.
{"formula": "PrOs4P12", "space_group": "Im-3", "property": "Mössbauer parameters", "of": {"nucleus": "189Os"}, "method": {"name": "r²SCAN", "program": "our DFT code", "known_error": "These runs use's own PAW data, which differ from the ground state's."}, "notes": ["The parameters are for atoms at rest. Velocities are for the γ ray of 36.2 keV. The coupling is eQVzz, for the ground level's tabulated quadrupole moment Q of +860 mb (Stone, IAEA, INDC(NDS)-0833, 2021).", "The isomer shift is against a source of ¹⁸⁹Ir, from the density at the nucleus by a straight line that is fitted to the measured shifts of 5 sites. So few sites, none of them in an alloy, make the known error itself unsure, and three of them are complex ions, which we calculated in salts of our own choice. We haven't compared this nucleus's calculated couplings with measured ones. Any hyperfine field from the 4f moments of Pr is left out.", "Spin–orbit coupling is left out, which can move the gradients at and beside Os. In our tests it moved some heavy elements' by next to nothing, and Bi's in Bi₂Se₃ by over half.", "The remaining notes are on the crystal's structure and ground state.", "Pr is calculated as trivalent, with its 4f electrons held in the core, so their moment and levels are left out. Its PAW file is pslibrary's, regenerated with an added f projector that was set by agreement with VASP.", "The ground state's values with spin–orbit coupling are our DFT code's without it, plus the changes that VASP finds in r²SCAN, since our DFT code can't add it with our PAW files that hold 4f electrons in the core."], "structure": {"cell": {"a": 8.105}, "sites": [["Pr", "2a", 0, 0, 0], ["Os", "8c", 0.25, 0.25, 0.25], ["P", "24g", 0, 0.1433, 0.3573]], "relaxed_in": "r²SCAN", "starting_structure": "a calculated one from the Materials Project"}, "values": {"sites": {"Os": {"isomer_shift_mm_per_s": 0.01, "quadrupole_coupling_mm_per_s": 13.7, "Vzz_1e21_V_per_m2": 19.2, "asymmetry": 0, "Vzz_axis": "along ⟨111⟩"}}}, "ground_state": {"method": "r²SCAN", "program": "our DFT code", "energy_above_hull_meV_per_atom": 11, "magnetic_order_without_4f_moments": "none"}, "notes_on_the_results": {"notes": ["By Löwdin's projections in our DFT code, Os's d orbitals hold 7.21 electrons, and dxy + dx²−y² − (dxz + dyz)/2 − dz² is −0.02, with z along the axis of Vzz. These counts move charge from anions to cations, so they compare only between sites with like neighbours, and to about 0.03 electron. A positive imbalance makes Vzz more positive, but uneven p orbitals, which aren't counted, often outweigh it."]}, "run_times": {"this_property": ["Our DFT code, r²SCAN single point with electric field gradients (17 atoms, 9×9×9 k-mesh): 40 s on 4 vCPUs (Intel Xeon).", "Our DFT code, r²SCAN single point with electric field gradients on a coarser k-mesh as a check (17 atoms, 7×7×7 k-mesh): 19 s on 4 vCPUs (Intel Xeon).", "Our DFT code, r²SCAN single point (17 atoms, 7×7×7 k-mesh): 19 s on 4 vCPUs (AMD EPYC).", "Together these used 5.2 vCPU-minutes."]}}